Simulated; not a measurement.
{"formula": "CaTaIr2Al", "space_group": "I-4m2", "property": "Bader charges", "method": {"name": "r²SCAN, with Bader's analysis of the density", "program": "our DFT code", "known_error": "In our tests on over 100 crystals, our DFT code's and VASP's mean charges of an element differed by 0.01 e in the median, and by about 0.3 e at most, in perchlorates, where our DFT code's match a calculation with all the electrons."}, "notes": ["A Bader charge is not an oxidation state: in a salt it's usually smaller, and in an alloy it also counts how the atoms share the space.", "Our own script averages the atoms' charges, and gives any maximum of the density on a bond between two like atoms of a non-metal or metalloid to those atoms.", "Electrons between the atoms, as in an electride, count as an atom's unless the density has a maximum there.", "The values leave out spin–orbit coupling."], "structure": {"cell": {"a": 4.155, "c": 11.151}, "sites": [["Ca", "2a", 0, 0, 0], ["Ta", "2c", 0, 0.5, 0.25], ["Ir", "4e", 0, 0, 0.3835], ["Al", "2d", 0, 0.5, 0.75]], "relaxed_in": "r²SCAN", "starting_structure": "a calculated one from the Alexandria database"}, "values": {"mean_charges_e": {"Ca": 1.43, "Ta": 1.31, "Ir": -2.34, "Al": 1.95}, "mean_basin_volumes_Å3": {"Ca": 13.3, "Ta": 15.6, "Ir": 30.4, "Al": 6.5}}, "ground_state": {"method": "r²SCAN", "program": "our DFT code", "energy_above_hull_meV_per_atom": 5, "magnetic_order": "none"}, "run_times": {"this_property": ["Our DFT code, r²SCAN single point with Bader charges (5 atoms, 864 k-points): 17 s on 4 vCPUs (AMD EPYC)."]}}